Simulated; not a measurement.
{"formula": "RbKCrO3", "space_group": "P-1", "property": "effective masses", "method": {"name": "r²SCAN+U without spin–orbit coupling or phonons, as the bare bands' conductivity masses, averaged over each edge's carriers at 300 K", "program": "The DFT code and BoltzTraP2 26.3.1"}, "notes": ["A carrier's mass is the harmonic mean over directions.", "The distance to the next band is the least at one k-point, among the states within 0.1 eV of the edge.", "A density-of-states mass is that of one band with both spins which would hold as many carriers.", "The moments are held in their order, which a real crystal may have lost at 300 K. Another order, even of nearly the same energy, can halve or double a heavy mass.", "These masses can depend strongly on the U, and with the same U two codes differed by a quarter in one of our tests. Real carriers in such a crystal may hop as small polarons, which are left out.", "Coordinates of k are in the reciprocal axes of the conventional cell.", "The remaining notes are on the crystal's structure and ground state.", "In our tests on oxides, the gap in r²SCAN with a U missed measured ones by 0.5 eV on average, and was about as often too wide as too narrow.", "r²SCAN+U can choose the wrong magnetic order, or give one to a crystal that really has none."], "caution": "Some of these results are doubtful; see the notes after them.", "values": {"electron_mass_mₑ": 3.9, "electron_masses_by_direction_mₑ": {"at 21° from [1−11]": 1.9, "at 7° from [11−1]": 6.4, "at 8° from [011]": 13}, "electron_density_of_states_mass_mₑ": 3.1, "effective_density_of_conduction_states_at_300_K_per_cm3": 1.4e+20, "conduction_bottom_at": "zone-boundary point k = (0, 0.5, 0.5)", "distance_to_the_next_conduction_band_of_its_spin_eV": 0.11, "distance_to_the_conduction_bottom_of_the_other_spin_eV": 0.93, "hole_mass_mₑ": 12, "hole_masses_by_direction_mₑ": {"at 6° from a": 5.7, "at 14° from the normal to the ac plane": 20, "at 17° from c": 44}, "hole_density_of_states_mass_mₑ": 7.9, "effective_density_of_valence_states_at_300_K_per_cm3": 5.6e+20, "valence_top_at": "Γ", "distance_to_the_next_valence_band_of_its_spin_eV": 0.26, "distance_to_the_valence_top_of_the_other_spin_eV": 1.7}, "structure": {"cell": {"a": 5.434, "b": 6.123, "c": 6.291, "alpha": 69.55, "beta": 85.44, "gamma": 81.8}, "sites": [["Rb", "2i", 0.2332, 0.2044, 0.4869], ["K", "2i", 0.2887, 0.5281, 0.81], ["Cr", "2i", 0.2524, 0.9362, 0.0818], ["O", "2i", 0.0181, 0.1878, 0.027], ["O", "2i", 0.2707, 0.7299, 0.3557], ["O", "2i", 0.481, 0.881, 0.8772]], "relaxed_in": "r²SCAN+U (U = 1 eV on Cr)", "starting_structure": "a calculated one from the Open Quantum Materials Database"}, "ground_state": {"method": "r²SCAN+U", "program": "dft", "energy_above_hull_meV_per_atom": 19, "magnetic_order": "ferromagnetic", "kind_of_order_is_decided_in_this_method": false}, "notes_on_the_results": {"notes": ["The gap of these bands, 1.76 eV, is well under HSE06's, 3.38, but HSE06 can overstate the gaps of such compounds, so either may be the nearer.", "The remaining notes are on the crystal's structure and ground state.", "The magnetic order is undecided, since the lowest states are too close to rank with confidence.", "The gap depends on the order: in r²SCAN+U and on the same k-points, another state, with opposed spins and no net moment, has a gap that is 0.05 eV wider."], "on_the_method": {"known_error": "We have no test on magnets or on bands as narrow as its electrons' and holes', whose masses depend strongly on the functional and the U, and whose real carriers often hop as small polarons."}}, "run_times": {"this_property": ["r²SCAN+U single point with band energies, 5 runs (12 atoms, 216 k-points, spin-polarised): from 13 s (bands at 141 k-points) to 60 s (bands at 320 k-points) on 16 vCPUs, summing to 2.7 min.", "BoltzTraP2, band interpolation and Boltzmann transport (12 atoms, 5 bands, 525 irreducible k-points): 8 s on 4 vCPUs (AMD EPYC).", "Together these used 44 vCPU-minutes."]}}